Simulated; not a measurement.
{"formula": "La2Rh4GaGe3", "space_group": "P-4m2", "property": "plasma frequency and Fermi velocity", "method": {"name": "r²SCAN", "program": "The DFT code and BoltzTraP2 26.3.1", "known_error": "In our tests on 28 metals, its plasma frequencies missed the measured ones by 13% in the median and were mostly too high, most of all in the magnets Fe and FeSn, at 1.7 and 2.6 times the measured."}, "notes": ["BoltzTraP2 interpolated the bands from 276 irreducible k-points. The sums over the Fermi surface are at 300 K, without spin–orbit coupling. The plasma frequency is Drude's, unscreened. All electrons are taken to have one mean free path λ, which isn't calculated. Correlations that make electrons heavier are left out."], "values": {"plasma_frequency_eV": 3.69, "rms_fermi_velocity_1e5_m_per_s": 3.88, "resistivity_times_mean_free_path_1e-16_ohm_m2": 15.2, "lowest_plasma_frequency_eV": 2.05, "highest_plasma_frequency_eV": 4.29, "resistivity_times_mean_free_path_along_best_axis_1e-16_ohm_m2": 11.5, "resistivity_times_mean_free_path_along_worst_axis_1e-16_ohm_m2": 43.8}, "structure": {"cell": {"a": 4.276, "c": 10.172}, "sites": [["La", "2g", 0, 0.5, 0.2537], ["Rh", "1a", 0, 0, 0], ["Rh", "1b", 0.5, 0.5, 0], ["Rh", "2g", 0, 0.5, 0.6299], ["Ga", "1c", 0.5, 0.5, 0.5], ["Ge", "1d", 0, 0, 0.5], ["Ge", "2g", 0, 0.5, 0.8731]], "relaxed_in": "r²SCAN", "starting_structure": "a calculated one from the Alexandria database"}, "ground_state": {"method": "r²SCAN", "program": "dft", "energy_above_hull_meV_per_atom": 16, "magnetic_order": "none"}, "notes_on_the_results": {"notes": ["The plasma frequency is 4.29 eV in the ab plane and 2.05 along c, with a root mean square of 3.69. On their own k-mesh, these sums have 0.65 states per eV and atom at the Fermi level.", "The resistivity times λ is 11.5 × 10⁻¹⁶ Ω m² in the ab plane and 43.8 along c, with a harmonic mean of 15.2."]}, "run_times": {"this_property": ["r²SCAN single point with band energies (10 atoms, 256 k-points, bands at 50 k-points): 26 s on 4 vCPUs (AMD EPYC).", "r²SCAN single point with band energies, 4 runs (10 atoms, 256 k-points): from 15 s (bands at 126 k-points) to 36 s (bands at 320 k-points) on 16 vCPUs (AMD EPYC), summing to 1.7 min.", "BoltzTraP2, band interpolation and Boltzmann transport, 3 runs (10 atoms, 9 bands): from 3 s (50 irreducible k-points) to 4 s (276 irreducible k-points) on 4 vCPUs (AMD EPYC), summing to 11 s.", "Together these used 30 vCPU-minutes."]}}